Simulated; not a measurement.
{"formula": "SrZn3Al2", "space_group": "Cmcm", "property": "relaxed structure and formation energy", "method": {"name": "r²SCAN", "program": "dft", "known_error": "On alloys and other crystals with few anions or none in our tests, it missed measured formation enthalpies by 0.05 eV per atom and volumes by 1.5% on average. Its competing phases and elements may have used any of our builds. Put on one zero, their energies agreed within 0.13 meV per atom in nine of ten, but about one magnetic run in fifty ended in another state."}, "notes": ["A learned potential took the relaxation's first steps, and DFT finished it. No distortion of lower symmetry was looked for, except any that an order of spins or orbitals brings, so the crystal may be unstable against one.", "The hull is built from a list of measured and predicted phases of these elements, in the same method. Most of those were relaxed by a learned potential and then loosely by DFT, which in a few left the potential's cell as it was.", "The states at the Fermi level are averaged over about 0.1 eV.", "A label such as Zn1 counts that element's sites, in the structure's order.", "The formation energy is relative to fcc Sr (ferromagnetic in r²SCAN, unlike the real metal; the moments lower that metal by about 8 meV per Sr atom), hcp Zn and fcc Al.", "Our list of phases has no other structure of this formula, so none was compared."], "structure": {"cell": {"a": 10.245, "b": 8.33, "c": 5.492}, "sites": [["Sr", "4c", 0, 0.175, 0.25], ["Zn", "4c", 0, 0.5721, 0.25], ["Zn", "8g", 0.1737, 0.7832, 0.25], ["Al", "8e", 0.2888, 0, 0]], "relaxed_in": "r²SCAN", "before_relaxation": {"source": "a calculated one from the Alexandria database", "space_group": "Cmcm", "cell": {"a": 10.193, "b": 8.439, "c": 5.619}, "sites": [["Sr", "4c", 0, 0.1752, 0.25], ["Zn", "4c", 0, 0.5664, 0.25], ["Zn", "8g", 0.1658, 0.7885, 0.25], ["Al", "8e", 0.2865, 0, 0]]}}, "values": {"formation_energy_eV_per_atom": -0.238, "energy_above_hull_meV_per_atom": 60, "cohesive_energy_eV_per_atom": 2.47, "band_gap_eV": 0.0, "states_at_fermi_level_per_eV_per_atom": 0.23, "unenhanced_sommerfeld_coefficient_mJ_per_K2_per_mol_of_atoms": 0.54, "density_g_per_cm3": 4.79, "volume_Å3_per_atom": 19.53, "magnetic_order": "none", "dimensions_of_bonding": 3, "is_polar": false, "nearest_neighbours_Å": {"Zn–Zn": 2.5, "Zn–Al": 2.56, "Sr–Zn": 3.29}, "neighbours": {"Sr": "11 Zn at 3.29 to 3.72 Å, 8 Al (4 at 3.57 and 4 at 3.73 Å) and 2 Sr at 4.01 Å", "Zn1": "4 Zn (2 at 2.50 and 2 at 3.00 Å), 4 Al at 2.63 Å and 3 Sr (1 at 3.31 and 2 at 3.46 Å)", "Zn2": "4 Zn (1 at 2.50, 2 at 3.21 and 1 at 3.56 Å), 4 Al (2 at 2.56 and 2 at 2.76 Å) and 4 Sr (2 at 3.29, 1 at 3.46 and 1 at 3.72 Å)", "Al": "6 Zn (2 at 2.56, 2 at 2.63 and 2 at 2.76 Å), 2 Al at 2.75 Å and 2 Sr at 3.57 Å"}, "lowest_mixture_of_other_formulas": [{"formula": "SrZn2Al2", "space_group": "I4/mmm", "share_of_atoms": 0.548, "formation_energy_eV_per_atom": -0.329, "structure_is_by_analogy": true}, {"formula": "Sr4Zn51", "space_group": "R-3", "share_of_atoms": 0.262, "formation_energy_eV_per_atom": -0.219, "structure_is_from": "the Materials Project"}, {"formula": "SrZnAl3", "space_group": "I4mm", "share_of_atoms": 0.191, "formation_energy_eV_per_atom": -0.316, "structure_is_by_analogy": true}], "energy_above_that_mixture_meV_per_atom": 60}, "notes_on_the_results": {"notes": ["No lower state came from starting with parallel spins.", "Its electrons could fill whole bands, but these overlap the next by at least 1.22 eV."]}, "run_times": {"relaxation_and_ground_state": ["The learned potential PET-MAD, first guess at the structure, which DFT may not use (12 atoms): 15 s on 4 vCPUs (AMD EPYC).", "r²SCAN single point, 5 runs (12 atoms): from 10 s (160 k-points, light settings) to 27 s (360 k-points) on 4 vCPUs (AMD EPYC), summing to 89 s.", "r²SCAN relaxation, 2 runs (12 atoms, 5 steps): 10 s (180 k-points) and 12 s (360 k-points) on 16 vCPUs (AMD EPYC).", "r²SCAN single point with band energies (12 atoms, 192 k-points, bands at 171 k-points): 9 s on 16 vCPUs (AMD EPYC).", "Together these used 15 vCPU-minutes."]}}